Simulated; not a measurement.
{"formula": "CaSe", "space_group": "Fm-3m", "property": "the optical frequencies, with the atoms that move in each", "method": {"name": "lattice dynamics at Γ, starting from the crystal as relaxed in revPBE", "program": "our DFT code", "run_in": "revPBE", "as_run": ["Our DFT code calculated the vibrations at Γ by perturbation theory in revPBE, for the relaxed crystal."], "in_general": "The harmonic frequencies at the zone centre of the primitive cell are calculated in the ground state's own method and magnetic order, for a metal or an insulator. They leave out the longitudinal shift, anharmonicity and the rest of the zone, so they can't show that a crystal is stable. Against 15 or more crystals' measurements, r²SCAN's and HSE06's highest frequency was typically 2 or 3% off, more if soft. Our DFT code gives the force constants, or VASP the forces on displaced atoms, from which our own scripts take them. The scripts impose the crystal's symmetry and the acoustic sum rule, and find the modes."}, "notes": ["Our DFT code calculated the vibrations at Γ by perturbation theory in revPBE, for the relaxed crystal."], "values": {"lowest_optical_vibration_at_Γ_in_cm⁻¹": 159, "highest_vibration_at_Γ_without_the_longitudinal_shift_in_cm⁻¹": 159}, "structure": {"cell": {"a": 6.021}, "sites": [["Ca", "4a", 0, 0, 0], ["Se", "4b", 0.5, 0.5, 0.5]], "relaxed_in": "revPBE", "starting_structure": "a measured one from the Crystallography Open Database"}, "notes_on_the_results": {"notes": ["Optical vibrations at Γ in cm⁻¹: 159 (×3). Its kinetic energy is 66% Ca and 34% Se. In a polar crystal these are the transverse frequencies.", "Each element's frequency in cm⁻¹, if one of its atoms moved in every primitive cell, all in step, with the other atoms held, as a root mean square over sites and directions: Ca 130 and Se 92. The root mean square of all the frequencies at Γ, with the three acoustic ones as zero, is 112 cm⁻¹."]}, "run_times": {"this_calculation": ["Our DFT code, revPBE DFPT Γ-point phonons with their ground state (2 atoms, 6×6×6 k-mesh): 3 s on 4 vCPUs (Intel Xeon)."]}}